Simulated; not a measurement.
{"formula": "YRuPtGe2", "space_group": "I-4m2", "property": "electric field gradients and quadrupole couplings", "method": {"name": "r²SCAN", "program": "dft", "known_error": "These runs use's own PAW data, which differ from the ground state's."}, "notes": ["The gradients are for atoms at rest. Vzz is the tensor's principal value of largest size. A coupling is the size of eQVzz/h, for the isotope's tabulated quadrupole moment Q (Stone, IAEA, INDC(NDS)-0833, 2021).", "Spin–orbit coupling is left out, which can move the gradients at and beside Pt. In our tests it moved some heavy elements' by next to nothing, and Bi's in Bi₂Se₃ by over half.", "We haven't compared a gradient at Pt with measurement, so the known error doesn't cover it."], "caution": "Some of these results are doubtful; see the notes after them.", "structure": {"cell": {"a": 4.133, "c": 10.361}, "sites": [["Y", "2a", 0, 0, 0], ["Ru", "2c", 0, 0.5, 0.25], ["Pt", "2d", 0, 0.5, 0.75], ["Ge", "4e", 0, 0, 0.3795]], "relaxed_in": "r²SCAN", "starting_structure": "a calculated one from the Alexandria database"}, "values": {"sites": {"Y": {"Vzz_1e21_V_per_m2": -3.24, "asymmetry": 0.0}, "Ru": {"Vzz_1e21_V_per_m2": -4.14, "asymmetry": 0.0, "isotope": "101Ru", "quadrupole_coupling_size_MHz": 46.1, "highest_NQR_line_MHz": 13.8}, "Pt": {"Vzz_1e21_V_per_m2": 3.51, "asymmetry": 0.0, "Vzz_axis": "along c"}, "Ge": {"Vzz_1e21_V_per_m2": -4.86, "asymmetry": 0.32, "isotope": "73Ge", "quadrupole_coupling_size_MHz": 23.1, "highest_NQR_line_MHz": 3.81}}}, "ground_state": {"method": "r²SCAN", "program": "dft", "energy_above_hull_meV_per_atom": 29, "magnetic_order": "none"}, "notes_on_the_results": {"notes": ["By Löwdin's projections in the DFT code, Pt's d orbitals hold 8.94 electrons, and dxy + dx²−y² − (dxz + dyz)/2 − dz² is −0.08, with z along the axis of Vzz. These counts move charge from anions to cations, so they compare only between sites with like neighbours, and to about 0.03 electron. A positive imbalance makes Vzz more positive, but uneven p orbitals, which aren't counted, often outweigh it.", "The gradient at Pt is what is left of large parts that cancel.", "At Y, Ru and Ge, a coarser mesh of k-points may change the gradient by up to a quarter, or by 0.04 × 10²¹ V/m² where it is small."]}, "run_times": {"this_property": ["r²SCAN single point with electric field gradients (5 atoms, 4,608 k-points): 74 s on 4 vCPUs (Intel Xeon).", "r²SCAN single point with electric field gradients on a coarser k-mesh as a check (5 atoms, 2,048 k-points): 50 s on 4 vCPUs (Intel Xeon).", "r²SCAN single point (5 atoms, 972 k-points): 18 s on 4 vCPUs (AMD EPYC).", "Together these used 9.5 vCPU-minutes."]}}